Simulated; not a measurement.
{"formula": "Sr2CuO2Cl2", "space_group": "I4/mmm", "property": "magnetic ground state among collinear orders", "method": {"name": "r²SCAN", "program": "dft", "known_error": "On insulators without a U in our tests, it told rightly whether a magnet has a net moment or is an antiferromagnet in 124 of 135, missed measured ordered moments by 0.4 μB on average, and gave an order to 9 of 22 that really have none. Its competing phases and elements may have used one too. Put on one zero, their energies agreed within 0.13 meV per atom in nine of ten, but about one magnetic run in fifty ended in another state."}, "notes": ["The moments are spins alone, and a site's is that within a sphere whose radius is about 0.4 of its atom's shortest bond."], "caution": "Some of these results are doubtful; see the notes after them.", "structure": {"cell": {"a": 3.959, "c": 15.792}, "sites": [["Sr", "4e", 0, 0, 0.3933], ["Cu", "2a", 0, 0, 0], ["O", "4c", 0, 0.5, 0], ["Cl", "4e", 0, 0, 0.1822]], "relaxed_in": "r²SCAN", "starting_structure": "a measured one from the Crystallography Open Database"}, "values": {"magnetic_order": "antiferromagnetic", "kind_of_order_is_decided_in_this_method": true, "net_moment_μB_per_formula_unit": 0.0, "site_moments_μB": {"Cu": [0.5, -0.5]}, "list_of_orders": [{"order": "the ground state's order (spins opposed in all of the Cu–Cu pairs at 3.95 Å)", "energy_meV_per_magnetic_atom": -78}, {"order": "parallel spins (0.1 μB on Cu)", "energy_meV_per_magnetic_atom": 0}, {"order": "no moments", "energy_meV_per_magnetic_atom": 7.2}]}, "measured": ["The measured magnetic order is antiferromagnetic, with collinear moments, down to 10 K (quoted by Boulanger et al., Nature Communications, 2020).", "The measured ordered moment of its Cu atoms is 0.34 μB, at a low temperature, by neutron scattering (quoted by Tranquada, arXiv:cond-mat/0512115, 2005).", "A real order can be non-collinear, or repeat over a longer distance than any of the few arrangements that are calculated.", "An ordered moment that is measured by neutrons includes the orbital part, and in an antiferromagnet is lowered by zero-point fluctuations of the spins, while a calculated one is the spin within a sphere."], "ground_state": {"method": "r²SCAN", "program": "dft", "energy_above_hull_meV_per_atom": 0}, "notes_on_the_results": {"notes": ["By their coarse meshes of k-points, the list's energies can be several meV off.", "Spins are opposed in all of the Cu–Cu pairs at 3.96 Å and in none at 5.60 Å. The spins form alternating (110) layers, 2.8 Å apart. The pairs that O bridges at over 140° are Cu–O–Cu at 3.96 Å (180°), all opposed.", "This is the lowest state found from seven collinear starts. The list's distances and energies, per Cu, are from rougher runs with fewer k-points, on the structure relaxed from parallel spins. With the two compared states relaxed and with the full k-points, this state lies 78 meV per Cu below the state without moments. In the list, the states at 0 and +7.2 are metals.", "Without a U, the gap in r²SCAN of a compound with moments on an open d shell can be several times too narrow."]}}